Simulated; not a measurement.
{"formula": "La2Mg5Ag5", "space_group": "Pmmm", "property": "optical response and colour of a metal", "method": {"name": "r²SCAN", "program": "dft", "known_error": "In our tests on 21 metals, its reflectance near 633 nm missed the measured one by 4 percentage points in the median, but by 19 to 28 in copper, TiN and AuAl₂, and in an earlier test by 38 in VN."}, "notes": ["The spectrum is that of independent particles, without local fields or spin–orbit coupling. The free electrons' damping isn't calculated, but taken as 0.1 eV. The transitions between bands are smeared by 0.1 eV, and their lifetimes, which would smooth peaks and dips, are left out.", "A reflectance is a flat surface's at normal incidence, and the colour is that of its mirror reflection in daylight. They and ε are means over polarisations. The film is free-standing and has that mean ε, and the sunlight is AM1.5G. The sphere is far smaller than the wavelength, and a value for a range is a mean over photon energy.", "r²SCAN puts the filled d bands of Ag too high, so any transitions from them begin too low, in a true metal by some tenths of an eV. r²SCAN misplaces the f levels of La, so the transitions from or to them are unreliable.", "The lowest plasmon is taken as the first energy at which ε₁ rises through zero with an ε₂ under 2, or under 5 if that zero is sharp. The strongest peak of energy loss can lie far higher. Over 8 eV ε₁ often grazes zero, so the plasmon can be many eV wide, and another zero could have counted. Its energy hasn't been tested against measurement."], "values": {"unscreened_plasma_energy_of_free_electrons_eV": 3.95, "least_unscreened_plasma_energy_over_polarisations_eV": 3.58, "polarisation_of_plasmon_and_onset": "along a", "lowest_plasmon_eV": 9.21, "interband_onset_eV": null, "reflectance_percent": {"450 nm": 51, "550 nm": 66, "633 nm": 71, "650 nm": 72}, "permittivity_at_633_nm": {"ε1": -12, "ε2": 12}, "interband_ε2": {"0.5 eV": 90, "0.75 eV": 59, "1 eV": 38, "1.25 eV": 26, "1.5 eV": 20, "2 eV": 11, "3 eV": 6.8, "5 eV": 4.6}, "plasmonic_quality_−ε1/ε2_at_633_nm": 1.0, "colour_CIELAB": {"L*": 85, "a*": 0, "b*": 13, "C*": 13}, "sunlight_absorbed_by_an_opaque_piece_percent": 32, "daylight_through_a_10_nm_film_percent": 37, "width_of_hyperbolic_range_eV": 0.0, "absorption_of_a_small_sphere_in_water_um2_per_um3": {"400 to 700 nm": 29, "700 to 1350 nm": 4.5}, "mean_interband_ε2_from_800_to_2500_nm": 43}, "structure": {"cell": {"a": 4.696, "b": 5.838, "c": 9.886}, "sites": [["La", "1a", 0, 0, 0], ["La", "1g", 0, 0.5, 0.5], ["Mg", "1d", 0.5, 0, 0.5], ["Mg", "4v", 0.5, 0.2509, 0.2399], ["Ag", "1f", 0.5, 0.5, 0], ["Ag", "2q", 0, 0, 0.3324], ["Ag", "2r", 0, 0.5, 0.1663]], "relaxed_in": "r²SCAN", "starting_structure": "a calculated one from the Alexandria database"}, "ground_state": {"method": "r²SCAN", "program": "dft", "energy_above_hull_meV_per_atom": 7, "magnetic_order": "none"}, "notes_on_the_results": {"notes": ["The free electrons' plasma energy is 3.95 eV (4.5 along a, 3.7 along b and 3.6 along c). The plasmon is given for light polarised along a, where the crystal conducts best. That polarisation's ε₁ first rises through zero at 3.21 eV, but with an ε₂ of 5.0 that is too damped to count as a plasmon. The lowest zero that is sharp, or has little loss, is the plasmon at 9.21 eV.", "For light polarised along a, the ε₂ of the transitions between bands is already over 1 at 0.3 eV, the lowest energy that is looked at, so no onset is given. A clear window, in which it stays under 1 just above the plasmon, is looked for only where the plasmon lies under 5 eV.", "At 633 nm, depending on the polarisation, it reflects 78% along a, 68% along b and 68% along c, a contrast of 10 points.", "The absorption of a small sphere of it in water has no strong, clear peak between 0.5 and 5 eV, but rises to 110 μm² per μm³ by 5 eV. The sphere's plasmon needs ε₁ near −3.5 and a small ε₂.", "From 3.21 eV to 3.98 eV, ε₁ is negative for one polarisation and positive for another. But to count as hyperbolic it has to be larger in size than ε₂ in both, and no such range is 0.05 eV wide. Within that stretch it comes nearest at 3.48 eV, where ε is 2.2 + 6.0i along a, −3.4 + 8.9i along b and −2.8 + 8.1i along c."]}, "run_times": {"this_property": ["r²SCAN single point with independent-particle optics (12 atoms, 240 k-points, 120-point k-mesh for the optics, 187 bands, k·p interpolation between the k-points): 2.4 min on 4 vCPUs (AMD EPYC)."]}}